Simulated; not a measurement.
{"formula": "LiCoO2", "space_group": "R-3m", "property": "the electronic and static permittivities, Born charges and optical vibrations at Γ", "method": {"name": "the dielectric response, starting from the crystal as relaxed in revPBE", "program": "our DFT code", "run_in": "revPBE", "as_run": ["Our DFT code calculated the response to a field and the vibrations at Γ by perturbation theory in revPBE, for the relaxed crystal."], "by_quantity": ["birefringence: revPBE, of the electrons alone, at long wavelengths; in size", "refractive index: revPBE, of the electrons alone, at long wavelengths"], "in_general": "Perturbation theory gives the electronic permittivity and, except in most magnets, the Born charges. Where it can't take the ground state's functional, another stands in. Harmonic vibrations give the ions' part. Against measurements, r²SCAN's electronic permittivity was typically 5% off (HSE06's 2%), at worst 31% high or 66% low, and the top frequency 3%. Across 120 crystals, r²SCAN's static permittivity was typically 4% off below 20, and 21% above. Our DFT code gives the electrons' response and force constants. A repeat uses VASP. Our own scripts take slopes where runs give only forces or Berry phases, impose symmetry and sum rules, find the modes, and apply Gonze and Lee's formulas.", "caveats": ["In our tests r²SCAN's ε∞ was 7% above measurement in GaAs, but 29% in Cu₂O, whose band edge has d states."]}, "notes": ["Our DFT code calculated the response to a field and the vibrations at Γ by perturbation theory in revPBE, for the relaxed crystal."], "caution": "Some of these results are doubtful; see the notes after them.", "structure": {"cell": {"a": 2.869, "c": 14.194}, "sites": [["Li", "3a", 0, 0, 0], ["Co", "3b", 0, 0, 0.5], ["O", "6c", 0, 0, 0.2386]], "relaxed_in": "revPBE", "starting_structure": "a measured one from the Crystallography Open Database"}, "values": {"electronic_permittivity": 8.17, "static_permittivity": 18.0, "refractive_index": 2.858, "birefringence": 1.027, "lowest_optical_vibration_at_Γ_in_cm⁻¹": 207, "highest_vibration_at_Γ_without_the_longitudinal_shift_in_cm⁻¹": 559, "highest_vibration_at_Γ_with_the_longitudinal_shift_in_cm⁻¹": 600}, "notes_on_the_results": {"notes": ["Electronic permittivity ε∞, with the ions held: 9.98 in the plane of a and b and 4.55 along c, with a mean of 8.17. Well below the gap and above the vibrations, the mean gives a refractive index of 2.858, and the birefringence is 1.027, with the lower index for a field along c. In revPBE, whose gaps are usually too narrow, the least direct gap is only 1.07 eV, so the index and the figures that follow from it may be too large. In our tests r²SCAN's ε∞ was 7% above measurement in GaAs, but 29% in Cu₂O, whose band edge has d states.", "Born charges in e, as means over directions: Li +1.38 (principal values +1.19, +1.19 and +1.75), Co +2.19 (principal values +0.93, +2.82 and +2.82), O −1.78 (principal values −2.01, −2.01 and −1.34).", "Static permittivity, with the ions free and the cell held: 20.7 in the plane of a and b and 12.6 along c, with a mean of 18.0. Of the 9.85 that the ions add to the mean, 4.58 comes from the vibration at 207 cm⁻¹ (kinetic energy 93% Li), 2.61 from that at 344 cm⁻¹ (84% Li and 16% O) and 2.57 from that at 492 cm⁻¹ (65% O and 35% Co). The polar vibrations' mean frequency, weighted by what each adds and taken over inverse squares, is 266 cm⁻¹.", "Optical vibrations at Γ, without the longitudinal shift, in cm⁻¹: 207* (×2), 344*, 433 (×2), 492* (×2), 515*, 559. Those marked * are infrared-active. The lowest one's kinetic energy is 93% Li, and the highest one's 100% O. With the field that a long polar wave brings, the highest frequency in any direction is 600 cm⁻¹, and that vibration's kinetic energy is 54% O, 34% Li and 12% Co."], "on_the_method": {"caveats": ["In revPBE, whose gaps are usually too narrow, the least direct gap is only 1.07 eV, so the index and the figures that follow from it may be too large."]}}, "run_times": {"this_calculation": ["Our DFT code, revPBE DFPT Γ-point phonons, permittivity and Born charges with their ground state (4 atoms, 864 k-points, 864-point k-mesh for the field's response in a reduced basis): 41 s on 4 vCPUs (AMD EPYC)."]}}